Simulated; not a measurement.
{"formula": "Sr2PdH6", "space_group": "I4/mmm", "property": "band gap", "method": {"name": "HSE06, without phonons or spin–orbit coupling", "program": "dft", "known_error": "In our tests HSE06 closed several narrow gaps, of up to 0.3 eV, and an optical one of 0.75 eV. A zero can also be false where the real crystal has a lower symmetry."}, "caution": "The crystal's structure or ground state is in some doubt; see the notes after the results.", "structure": {"cell": {"a": 3.831, "c": 14.209}, "sites": [["Sr", "4e", 0, 0, 0.353], ["Pd", "2a", 0, 0, 0], ["H", "4c", 0, 0.5, 0], ["H", "4d", 0, 0.5, 0.25], ["H", "4e", 0, 0, 0.1172]], "relaxed_in": "r²SCAN", "starting_structure": "a calculated one, made by putting other elements into a structure from the Materials Project or the Crystallography Open Database and relaxing it with the learned potential PET-OMat"}, "values": {"band_gap_eV": 0.0}, "ground_state": {"method": "r²SCAN", "program": "dft", "energy_above_hull_meV_per_atom": 13, "band_gap_eV": 0.0, "magnetic_order": "none"}, "notes_on_the_results": {"notes": ["The remaining notes are on the crystal's structure and ground state.", "The crystal lies 13 meV per atom above another structure of this formula, one built by analogy with a form of Sr₂PtH₆, in space group Cmce."]}, "run_times": {"this_property": ["HSE06 single point with band energies (9 atoms, 147 k-points, bands at 4 k-points): 11 s on 16 vCPUs (AMD EPYC).", "HSE06 single point (9 atoms, 147 k-points): 7 s on 16 vCPUs (AMD EPYC).", "Together these used 4.8 vCPU-minutes."]}}